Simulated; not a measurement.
{"formula": "LaNiGa", "space_group": "C2/m", "property": "orbital make-up of the electronic states", "method": {"name": "r²SCAN, with Löwdin's projections of the states", "program": "our DFT code", "known_error": "In our tests on 61 crystals, our DFT code and VASP agreed within 0.05 eV on a centre and 1 point on a share nine times in ten, but another choice of orbitals often changes a share by 10 to 60% of itself, and typically moves a centre by 0.1 eV, or by 0.3 for an early metal's d and 0.7 for a metal's p."}, "notes": ["Our DFT code projects the states on free atoms' orbitals, made orthogonal by Löwdin's method, and our own script averages over energy, so counts and shares are approximate.", "A shell's centre is the mean energy of the middle 80% of its filled states, over all its element's atoms, and its marks are the means around their 10% and 90% points. Its count includes its share of the bonds, so a formally empty shell has one too.", "Energies are from the Fermi level, and states are counted down to −12 eV, or −17 for La 5d, Ga 4s and Ga 4p. A shell may have gaps between its marks, so its centre is a mean and needn't be a level. Weight in a distant band can pull a mark far out, and the centre too.", "Densities of states are of both spins, and are converged to about 5%, except beside narrow peaks and in dips. Those at the Fermi level are averaged over about 0.1 eV, so beside a steep edge they take in its tail.", "The rest of the states lies in shells that aren't named, such as most elements' outer s, or in no orbital, as between the atoms. Most metals' empty p shells aren't projected on, so their neighbours' counts and shares take in part of that weight.", "The d shell of La is wide enough to take in part of the neighbours' states, so its weight in the filled states and at the Fermi level can be too high.", "The f shell of La is empty in the free atom, so its count is mixed in from other states, and its weight in the filled states and at the Fermi level depends much on the projection."], "caution": "The crystal's structure or ground state is in some doubt; see the notes after the results.", "structure": {"cell": {"a": 11.387, "b": 4.266, "c": 5.17, "beta": 100.41}, "sites": [["La", "4i", 0.1172, 0, 0.3179], ["Ni", "4i", 0.2048, 0, 0.8729], ["Ga", "4i", 0.3998, 0, 0.1767]], "relaxed_in": "r²SCAN", "starting_structure": "a calculated one from the Alexandria database"}, "values": {"filled_shells": {"La 5d": {"electrons_per_atom": 2.2, "centre_eV": -2.46, "lower_mark_eV": -6.1, "upper_mark_eV": -0.4}, "La 4f": {"electrons_per_atom": 0.2, "centre_eV": -1.66, "lower_mark_eV": -3.7, "upper_mark_eV": -0.3}, "Ni 3d": {"electrons_per_atom": 8.8, "centre_eV": -2.17, "lower_mark_eV": -3.1, "upper_mark_eV": -1.2}, "Ga 4s": {"electrons_per_atom": 1.2, "centre_eV": -6.59, "lower_mark_eV": -7.7, "upper_mark_eV": -3.3}, "Ga 4p": {"electrons_per_atom": 2.2, "centre_eV": -2.23, "lower_mark_eV": -4.6, "upper_mark_eV": -0.6}}, "states_at_the_fermi_level_per_eV_per_atom": 0.5, "mean_states_per_eV_per_atom_in_ranges_from_the_fermi_level": {"−1.5 to 0 eV": 0.73, "−0.3 to 0 eV": 0.47, "0 to 0.3 eV": 0.6, "0 to 1.5 eV": 0.72}, "shares_at_the_fermi_level_percent": {"La 5d": 41, "Ni 3d": 23, "Ga 4p": 17, "La 4f": 4, "Ga 4s": 2, "the rest": 13}, "states_at_the_fermi_level_per_eV_per_atom_of_its_element": {"La 5d": 0.62, "La 4f": 0.064, "Ni 3d": 0.35, "Ga 4s": 0.029, "Ga 4p": 0.26}}, "ground_state": {"method": "r²SCAN", "program": "our DFT code", "energy_above_hull_meV_per_atom": 9, "magnetic_order": "none"}, "notes_on_the_results": {"notes": ["Within 1.5 eV of the Fermi level the density of states, per eV and atom and averaged over about 0.1 eV, is highest (1.47) at the lower end of that range. Within 1.5 eV of the Fermi level it is lowest (0.45) at −0.20 eV.", "The remaining notes are on the crystal's structure and ground state.", "The crystal lies 9 meV per atom above another structure of this formula, one from the Materials Project in space group P2_1/c."]}, "run_times": {"this_property": ["Our DFT code, r²SCAN single point with density of states (6 atoms, 567 k-points, 3,757-point k-mesh for the density of states): 38 s on 16 vCPUs (AMD EPYC)."]}}